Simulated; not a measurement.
{"step": "cyclo[CH(SiCl)CHCHCHCH]* → cyclo[CH(Si)CHCHCHCH]* + Cl*", "face": "C54-TiSi₂(111)", "about": "Part of a network of reactions for the thermal atomic layer deposition of TiSi2 on itself. The slab was cut from the crystal at rev-vdW-DF2's lattice (a = 4.805, b = 8.267, c = 8.541 Å), and is 6.9 Å thick, with its lowest 42% of atoms held and Si outermost. In rev-vdW-DF2 it had the lowest surface energy of 26 endings of 9 low-index faces that aren't polar, each in its smallest cell, at chemical potentials midway between those of the film's equilibria with its two neighbouring solids. In rev-vdW-DF2's tests of this slab with Cl, CO and an adatom, a finer k-mesh than the energies' moved an energy of adsorption by up to 0.01 eV (1.1%), a wider cell (where the site was the same) by 0.006 eV (0.5%), and more held layers by 0.04 eV (3.5%), where the percentages are of those energies' mean size. The film is taken to be this form of the crystal, though it may grow in another, or be amorphous.", "method": "Plane-wave PAW DFT in our DFT code. rev-vdW-DF2 made the structures and vibrations, from starts that learned potentials proposed, and r²SCAN+rVV10, optB88-vdW and RPBE are single points on those structures. optB88-vdW is close kin to rev-vdW-DF2, so their agreement shows little, and RPBE has no dispersion, so it binds large fragments too weakly. A star marks what is adsorbed. Each fragment is alone in its cell on a clean face, where a film that grows is crowded and rough. Energies are electronic, with no zero-point energy unless they say so. The slab is Ti24Si48, with its lowest 30 atoms held, in a cell of 1.36 nm² by 22.5 Å, with a dipole correction. Its k-mesh is 2×2 shifted for structures and 3×3 for energies, which are extrapolated from a Gaussian smearing of 0.2 eV. Each energy had a search for lower electronic states. rev-vdW-DF2's also tested for a magnet, and the other methods have spin only where it found one. Wavenumbers are with the slab held still, so by the reduced mass the stretch of a bond to one of its atoms is too low, by up to about half where that atom is much the lighter. Reactants and products are each at their lowest found, and apart, from runs that aren't among those timed here. Atoms count as bonded within 1.22 times the sum of their covalent radii plus 0.1 Å, and hollows of different stacking aren't told apart.", "search": "The learned potential PET-MAD began 54 scans and 120 guesses with the bonds half made, and refined the lowest, which it also tried at 72 other places. Another learned potential climbed from 32 copies of the lowest tops. DFT tried 3 of the lowest paths, and a lower one may exist. Moves between sites and conformers are taken to be faster than the step. One calculator jumped between all these structures, which is the likely cause of any warning on its trajectory's energy. This is a second and harder search, whose top is given in place of the first one's.", "known_errors": ["Against 15 barriers of small molecules on Ru, Rh, Ir and NiAl, derived from measurements (three are those of functionals that match molecular beams, one of them RPBE), the mean absolute error was 0.41 eV (46% of the mean size) in rev-vdW-DF2, 0.50 (55%) in r²SCAN+rVV10, 0.35 (39%) in optB88-vdW and 0.16 (18%) in RPBE. On average rev-vdW-DF2 put the 7 from the gas 0.56 eV (77%) too low, the 5 splittings on the surface 0.29 eV (31%) too low and the 3 recombinations 0.28 eV (22%) too high. In rev-vdW-DF2, 29 differences between them of over 0.2 eV (0.87 on average) were 58% off, and 86% had the right sign. So rev-vdW-DF2 missed our pass mark (0.2 eV and 25%, with differences under 50% off and 85% right in sign). RPBE met it. Trends between faces are barely tested. No measured case had a halogen, a precursor or a large ligand, or was on Mo or a silicide.", "A random 162 steps were searched again on PET-MAD alone, about three times as hard and from another seed. In rev-vdW-DF2 its top was over 0.1 eV lower (about 14% of a typical barrier) in 24, and that much higher in 11. Only 10 of the lower ones were converged saddles that lead to the products, and those were at most 0.5 eV lower.", "As a test of the program alone, VASP made r²SCAN+rVV10 single points on the same structures for 1099 steps of smaller fragments without spin. Its barriers differed from our DFT code's by a mean 0.004 eV (0.6% of their mean size), and by at most 0.03."], "outcome": "The top is a saddle that was converged on DFT's forces, with a negative curvature along its mode. DFT relaxations from its two sides gave the structures before and after it. Those could stop at 0.05 eV/Å, so either may be a shelf and no true minimum. The saddle's mode hardly changes the reacting Cl–Si distance, so it's mainly another motion, such as a turn, a slide or an approach to the slab.", "reaction_energy_eV": {"rev-vdW-DF2": 0.13, "r²SCAN+rVV10": 0.17, "optB88-vdW": 0.26, "RPBE": 0.36, "range": "0.23 eV, 100% of their mean size (0.13 eV without RPBE)", "signs": "agree"}, "in_rev-vdW-DF2": {"apart": {"cyclo[CH(SiCl)CHCHCHCH]*": "Si to 1 Si and 1 Ti", "Cl*": "Cl to 1 Si and 1 Ti", "cyclo[CH(Si)CHCHCHCH]*": "Si to 3 Si and 2 Ti; C to 1 Si (×2)"}, "along_the_path": {"before": {"eV_against_the_top_on_the_structures_mesh": -0.01, "parting_Cl1–Si2_Å": 2.13, "bonded": "Si to 3 Si and 2 Ti; C to 1 Si (×2)"}, "top": {"eV_against_the_top_on_the_structures_mesh": 0.0, "parting_Cl1–Si2_Å": 2.13, "bonded": "Si to 3 Si and 2 Ti; C to 1 Si (×2)"}, "after": {"eV_against_the_top_on_the_structures_mesh": -0.36, "parting_Cl1–Si2_Å": 3.17, "bonded": "Cl to 1 Si and 1 Ti; Si to 3 Si and 2 Ti; C to 1 Si (×2)"}}, "at_the_top": {"bonds_to_the_slab_Å": {"Si2–Si(s)": [2.44, 2.48, 2.83], "Si2–Ti(s)": [3.03, 3.09], "C5–Si(s)": [1.97], "C11–Si(s)": [1.99]}, "own_bonds_Å": {"Cl1–Si2": 2.13, "Si2–C3": 1.94, "C3–C5": 1.55, "C5–C7": 1.5, "C7–C9": 1.35, "C3–C11": 1.54, "C9–C11": 1.5}, "bader_charge_e": -1.27, "bader_charges_e": {"Cl1": -0.74, "Si2": 1.11, "C3": -0.6, "C5": -0.55, "C7": -0.07, "C9": -0.07, "C11": -0.53}, "work_function_eV": {"clean": 4.68, "with_it": 4.54}, "d_band_centre_of_the_bonded_atoms_when_clean_eV": 1.08, "largest_move_of_a_slab_atom_Å": 0.58, "wavenumbers_cm-1": "42 75 96 112 120 140 197 263 327 368 435 452 595 637 726 748 772 876 899 912 950 990 1006 1029 1067 1081 1149 1210 1228 1298 1546 2909 2964 2978 3081 3104", "structure_Å": "Cl1 0.00 0.00 2.54; Si2 1.11 1.06 1.06; C3 1.63 2.59 2.13; H4 1.70 2.17 3.15; C5 0.46 3.61 2.05; H6 -0.39 3.36 2.70; C7 1.13 4.92 2.32; H8 0.59 5.84 2.52; C9 2.47 4.80 2.21; H10 3.19 5.62 2.34; C11 2.89 3.42 1.82; H12 3.78 3.04 2.35; Ti(s) 1.69 2.08 -1.74; Ti(s) -1.23 1.31 -0.95; Si(s) 0.65 -0.32 -0.91; Si(s) -0.08 3.46 0.17; Si(s) 2.94 -0.34 0.14; Si(s) 3.31 3.42 -0.12"}}, "doubts": ["Some of these results are doubtful; see the notes after them."], "notes_on_the_results": {"doubts": ["On a rigid slab the saddle has no imaginary mode, so its lowest one is left out of the rates."]}, "run_times": ["a search for a fragment's poses with the learned potential PET-MAD (84 atoms): 1,909 s on 16 vCPUs (Intel Xeon 6975P-C).", "a search for a step's saddles with the learned potential PET-MAD (84 atoms): 3,205 s on 16 vCPUs (Intel Xeon Platinum 8259CL).", "rev-vdW-DF2 search for a saddle and its ends in our DFT code, with the learned potential PET-MAD choosing the steps (84 atoms): 903 s on 16 vCPUs (Intel Xeon 6975P-C).", "rev-vdW-DF2 relaxation of a slab in our DFT code (72 atoms): 25 s on 16 vCPUs (AMD EPYC).", "rev-vdW-DF2 single point on a slab in our DFT code, with a search for lower electronic states, 3 runs (72 to 84 atoms): 15 to 585 s each on 16 vCPUs (AMD EPYC, Intel Xeon Platinum 8259CL).", "r²SCAN+rVV10 single point on a slab in our DFT code, with a search for lower electronic states, 2 runs (72 to 84 atoms): 68 to 151 s each on 16 vCPUs (AMD EPYC, Intel Xeon 6975P-C).", "optB88-vdW single point on a slab in our DFT code, with a search for lower electronic states, 2 runs (72 to 84 atoms): 23 to 81 s each on 16 vCPUs (AMD EPYC, AMD EPYC 9755).", "RPBE single point on a slab in our DFT code, with a search for lower electronic states, 2 runs (72 to 84 atoms): 31 to 57 s each on 16 vCPUs (AMD EPYC, AMD EPYC 9755).", "searches for saddles and their ends with a learned potential, and not DFT (84 atoms): 33 s on one shared H100.", "rev-vdW-DF2 force constants of an adsorbate by finite differences in our DFT code, 2 runs (84 atoms): 893 to 1,009 s each on 16 vCPUs (AMD EPYC 9755)."]}